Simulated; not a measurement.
{"material": "ZrVSi on GaP(110)", "family": "metallic compounds on III–V and II–VI semiconductors", "design": {"semiconductor": "GaP", "face": "(110)", "contact": "ZrVSi"}, "name": "ZrVSi on GaP(110)", "semiconductor": "GaP", "semiconductor_face": "(110)", "contact": "ZrVSi", "contact_structure": "relaxed from COD 9008332", "contact_space_group": "P4/nmm", "spin": "none, so any magnetic order is left out", "terminating_element": null, "segregated_element": null, "method": "Periodic cells of alternating semiconductor and contact, each with two interfaces and its own orientation of the contact, which takes the strain. The learned potential PET-MAD chose each cell's endings and arrangement. Our DFT code then relaxed all but the semiconductor's middle in r²SCAN (PAW, 480 eV). A barrier joins r²SCAN's Fermi level to the bulk's HSE06 band edges through the electrostatic potential in that middle, with spin–orbit coupling in the valence edge. It and the interface energy are means of the cell's two interfaces. The interface energy is against the bulk semiconductor and the strained contact, whose strain energy is the learned potential's, at the chemical potentials given, which are in the middle of any range that is left free, and against the pure element for any added atoms. That with no reservoir has each cell at the potentials that favour it least, of those that the two crystals allow. A relaxation has settled once its forces are under 0.12 eV/Å and the next step promises under 0.03 eV, or once they are under 0.35 eV/Å and two steps have gained under 0.03 eV.", "check_against_measurements": {"summary": "This method failed its comparison with measurements on such contacts. Against 47 published barriers of cleanly laid contacts on III–V crystals, nearly all pure metals and two on an antimony-covered face, it was 0.30 eV off (root mean square), and 0.19 eV too low on average. The difference between two contacts on one crystal was 0.22 eV off, which is worse than the 0.17 eV of predicting none, though the difference between two semiconductors under one metal did beat that. These compounds, the ordered alloys and interface energies are unchecked. So these values are this method's, and aren't known to be a real contact's.", "properties": {}}, "notes": ["every interface is clean and at 0 K; the search lets the outer 3 to 4 Å of each crystal mix, which for a reactive metal can take up most or all of the contact, as that may be only 11 Å thick", "the search is short and can miss the lowest arrangement, and the barriers have no image lowering or band bending", "the k-mesh is shifted to leave out the zone's centre, so states at a band's very edge aren't sampled; a negative barrier means that the Fermi level lies in the band, and its size is rough", "VASP supplied the band edges' small steps from the k-mesh to the true extrema, and the spin–orbit shift"], "caution": "Some of these results are doubtful; see the notes after them.", "electron_barrier_eV": 1.2, "hole_barrier_eV": 1.03, "hse06_band_gap_eV": 2.23, "interface_energy_J_per_m2": -0.16, "interface_energy_with_no_reservoir_J_per_m2": 2.14, "values_are": "means over the cells", "cells_without_a_result": 0, "barrier_standard_error_eV": 0.1, "barrier_standard_error_is": "from the 0.14 eV by which such a contact's cells usually scatter", "chemical_potentials_against_the_elements_eV": {"Ga": -0.53, "P": -0.53, "Zr": -0.81, "V": -0.81, "Si": -0.81}, "cells": [{"contact_face": "(001)", "contact_strains_percent": [4.8, -1.2], "area_angstrom2": 84.0, "formula": "Ga50P55Si24V24Zr39", "electron_barrier_eV": 1.3, "hole_barrier_eV": 0.93, "interface_energy_J_per_m2": -0.28, "rough_electron_barriers_at_the_semiconductors_upper_and_lower_faces_from_the_field_in_its_middle_eV": [1.24, 1.36], "k_mesh": [6, 2, 1], "largest_force_eV_per_angstrom": 0.057, "relaxation_settled": true, "thickest_mixed_layer_angstrom": 2.4, "contact_atoms": 87, "contact_atoms_over_3.6_angstrom_from_the_semiconductors": 60, "structure_from_the_learned_potential": {"lattice_angstrom": [[0.0, 5.45, 0.0], [-15.415, 0.0, 0.0], [-5.932, 2.452, 43.264]], "species": ["Si", "Si", "Si", "Si", "Si", "Si", "Zr", "Zr", "Zr", "Zr", "Zr", "Zr", "Zr", "Zr", "Zr", "Zr", "Zr", "Zr", "P", "P", "P", "P", "P", "Ga", "Ga", "Ga", "Zr", "Ga", "Zr", "Ga", "P", "P", "P", "P", "Ga", "Ga", "P", "P", "Ga", "Ga", "Ga", "Ga", "Ga", "Ga", "P", "P", "P", "P", "Ga", "P", "Ga", "P", "Ga", "P", "Ga", "P", "Ga", "P", "Ga", "P", "Ga", "P", "Ga", "P", "Ga", "P", "Ga", "P", "Ga", "P", "Ga", "P", "Ga", "P", "Ga", "P", "Ga", "P", "Ga", "P", "Ga", "P", "Ga", "P", "Ga", "P", "Ga", "P", "Ga", "P", "Ga", "P", "Ga", "P", "Ga", "P", "Ga", "P", "Ga", "P", "Ga", "P", "Ga", "P", "P", "P", "P", "Ga", "P", "Ga", "Ga", "Ga", "Ga", "Ga", "P", "P", "Ga", "Zr", "P", "Ga", "Ga", "P", "P", "P", "P", "P", "Zr", "Zr", "Zr", "Zr", "Zr", "Zr", "Zr", "Zr", "Zr", "Zr", "Zr", "Zr", "Si", "Si", "Si", "Si", "Si", "Si", "V", "V", "V", "V", "V", "V", "V", "V", "V", "V", "V", "V", "Si", "Si", "Si", "Si", "Si", "Si", "Zr", "Zr", "Zr", "Zr", "Zr", "Zr", "Zr", "Zr", "Zr", "Zr", "Zr", "Zr", "Si", "Si", "Si", "Si", "Si", "Si", "V", "V", "V", "V", "V", "V", "V", "V", "V", "V", "V", "V"], "cartesian_positions_angstrom": [[-9.975, 2.362, -17.313], [-7.391, 5.005, -17.258], [-12.552, 5.039, -17.24], [-15.113, 2.231, -17.236], [-2.266, 4.91, -17.232], [-4.822, 2.194, -17.236], [-7.398, 2.285, -16.595], [-12.538, 2.318, -16.559], [-2.26, 2.188, -16.534], [-9.973, 5.093, -16.542], [-15.118, 4.943, -16.521], [-4.828, 4.909, -16.518], [-9.945, 2.485, -14.522], [-2.263, 4.852, -14.411], [-15.111, 2.281, -14.33], [-4.802, 2.193, -14.301], [-12.643, 5.012, -14.307], [-7.345, 4.91, -14.235], [-7.39, 2.141, -14.064], [-12.518, 2.237, -13.97], [-2.25, 2.087, -13.895], [-15.158, 5.024, -13.852], [-4.781, 4.918, -13.842], [-9.997, 5.379, -13.763], [-9.489, 3.729, -12.028], [-15.163, 3.789, -11.723], [-11.436, 1.701, -11.669], [-2.162, 2.954, -11.584], [-7.552, 1.838, -11.569], [-4.862, 3.556, -11.582], [-11.724, 4.444, -11.578], [-7.324, 4.515, -11.458], [-1.988, 1.263, -9.835], [-13.439, 1.501, -9.758], [-15.314, 5.432, -9.835], [-3.984, 5.306, -9.804], [-5.768, 1.467, -9.592], [-9.597, 1.418, -9.619], [-11.653, 5.45, -9.403], [-7.641, 5.501, -9.309], [-1.931, 2.672, -7.854], [-13.543, 2.727, -7.762], [-9.631, 2.739, -7.675], [-5.701, 2.744, -7.65], [-0.026, 4.118, -7.81], [-3.815, 4.111, -7.744], [-11.575, 4.051, -7.608], [-7.683, 4.041, -7.568], [-11.588, 0.035, -5.737], [-13.519, 1.372, -5.809], [-7.693, 0.039, -5.718], [-9.639, 1.362, -5.769], [-3.806, -0.005, -5.791], [-5.748, 1.352, -5.761], [-0.022, -0.028, -5.819], [-1.911, 1.388, -5.834], [-9.634, 2.725, -3.854], [-11.561, 4.088, -3.854], [-5.781, 2.725, -3.854], [-7.708, 4.088, -3.854], [-1.927, 2.725, -3.854], [-3.854, 4.088, -3.854], [-13.488, 2.725, -3.854], [0.0, 4.088, -3.854], [-7.708, 0.0, -1.927], [-9.634, 1.362, -1.927], [-3.854, 0.0, -1.927], [-5.781, 1.362, -1.927], [0.0, 0.0, -1.927], [-1.927, 1.362, -1.927], [-11.561, 0.0, -1.927], [-13.488, 1.362, -1.927], [-5.781, 2.725, 0.0], [-7.708, 4.088, 0.0], [-1.927, 2.725, 0.0], [-3.854, 4.088, 0.0], [-13.488, 2.725, 0.0], [0.0, 4.088, 0.0], [-9.634, 2.725, 0.0], [-11.561, 4.088, 0.0], [-3.854, 0.0, 1.927], [-5.781, 1.362, 1.927], [0.0, 0.0, 1.927], [-1.927, 1.362, 1.927], [-11.561, 0.0, 1.927], [-13.488, 1.362, 1.927], [-7.708, 0.0, 1.927], [-9.634, 1.362, 1.927], [-1.927, 2.725, 3.854], [-3.854, 4.088, 3.854], [-13.488, 2.725, 3.854], [0.0, 4.088, 3.854], [-9.634, 2.725, 3.854], [-11.561, 4.088, 3.854], [-5.781, 2.725, 3.854], [-7.708, 4.088, 3.854], [0.048, 0.01, 5.739], [-1.926, 1.3, 5.731], [-11.588, -0.017, 5.793], [-13.489, 1.373, 5.758], [-7.724, -0.004, 5.8], [-9.657, 1.345, 5.779], [-3.884, -0.021, 5.825], [-5.78, 1.385, 5.822], [-11.668, 3.99, 7.679], [-15.357, 4.196, 7.688], [-7.767, 4.09, 7.729], [-1.803, 2.746, 7.495], [-3.756, 4.111, 7.815], [-9.705, 2.708, 7.706], [-5.78, 2.78, 7.761], [-13.588, 2.615, 7.758], [-7.951, 5.587, 9.576], [-11.748, 5.292, 9.623], [-5.972, 1.473, 9.654], [-9.992, 1.418, 9.638], [-14.042, 1.059, 9.687], [-1.573, 4.531, 9.755], [-1.305, 1.744, 9.688], [-4.239, 5.453, 9.989], [-3.058, 2.04, 11.495], [-10.731, 4.655, 11.88], [-13.28, 2.139, 11.858], [-5.685, 4.609, 11.95], [-8.176, 1.971, 12.074], [-0.542, 4.68, 12.057], [-13.32, 4.85, 12.246], [-10.692, 1.976, 12.293], [-0.401, 1.989, 12.271], [-5.708, 1.946, 12.36], [-8.193, 4.651, 12.479], [-3.156, 4.702, 12.501], [-3.05, 1.976, 14.472], [-13.332, 2.018, 14.51], [-10.779, 4.715, 14.542], [-5.62, 4.679, 14.597], [-0.495, 4.754, 14.581], [-8.193, 1.936, 14.654], [-13.333, 4.754, 15.219], [-10.776, 1.984, 15.246], [-0.485, 2.027, 15.238], [-8.205, 4.665, 15.302], [-5.609, 1.948, 15.29], [-3.058, 4.707, 15.293], [-14.611, 0.684, 17.025], [-12.058, 3.376, 17.021], [-4.335, 0.611, 17.072], [-1.77, 3.356, 17.049], [-9.506, 0.59, 17.057], [-6.903, 3.298, 17.08], [-14.612, 3.4, 17.027], [-12.059, 0.641, 17.039], [-4.336, 3.322, 17.057], [-1.777, 0.676, 17.033], [-9.502, 3.307, 17.07], [-6.905, 0.573, 17.076], [-0.487, 4.76, 18.786], [-13.333, 2.023, 18.794], [-5.622, 4.676, 18.825], [-3.054, 1.996, 18.82], [-10.774, 4.696, 18.811], [-8.201, 1.936, 18.819], [-13.339, 4.746, 19.602], [-10.77, 1.969, 19.612], [-3.051, 4.727, 19.611], [-0.484, 2.037, 19.599], [-8.2, 4.662, 19.619], [-5.626, 1.955, 19.622], [-0.487, 4.782, 21.662], [-13.331, 2.015, 21.661], [-5.628, 4.684, 21.68], [-3.059, 2.024, 21.672], [-10.762, 4.674, 21.671], [-8.195, 1.926, 21.678], [-13.331, 4.74, 22.466], [-10.762, 1.942, 22.469], [-3.059, 4.755, 22.473], [-0.488, 2.065, 22.449], [-8.196, 4.644, 22.479], [-5.629, 1.959, 22.476], [-14.611, 0.716, 24.195], [-12.042, 3.327, 24.211], [-4.349, 0.638, 24.246], [-1.781, 3.418, 24.222], [-9.482, 0.549, 24.232], [-6.912, 3.287, 24.245], [-14.615, 3.402, 24.22], [-12.038, 0.606, 24.239], [-4.35, 3.356, 24.219], [-1.786, 0.735, 24.205], [-9.481, 3.267, 24.238], [-6.913, 0.564, 24.23]]}, "structure_relaxed_in_r2scan": {"lattice_angstrom": [[0.0, 5.45, 0.0], [-15.415, 0.0, 0.0], [-5.924, 2.394, 43.308]], "species": ["Si", "Si", "Si", "Si", "Si", "Si", "Zr", "Zr", "Zr", "Zr", "Zr", "Zr", "Zr", "Zr", "Zr", "Zr", "Zr", "Zr", "P", "P", "P", "P", "P", "Ga", "Ga", "Ga", "Zr", "Ga", "Zr", "Ga", "P", "P", "P", "P", "Ga", "Ga", "P", "P", "Ga", "Ga", "Ga", "Ga", "Ga", "Ga", "P", "P", "P", "P", "Ga", "P", "Ga", "P", "Ga", "P", "Ga", "P", "Ga", "P", "Ga", "P", "Ga", "P", "Ga", "P", "Ga", "P", "Ga", "P", "Ga", "P", "Ga", "P", "Ga", "P", "Ga", "P", "Ga", "P", "Ga", "P", "Ga", "P", "Ga", "P", "Ga", "P", "Ga", "P", "Ga", "P", "Ga", "P", "Ga", "P", "Ga", "P", "Ga", "P", "Ga", "P", "Ga", "P", "Ga", "P", "P", "P", "P", "Ga", "P", "Ga", "Ga", "Ga", "Ga", "Ga", "P", "P", "Ga", "Zr", "P", "Ga", "Ga", "P", "P", "P", "P", "P", "Zr", "Zr", "Zr", "Zr", "Zr", "Zr", "Zr", "Zr", "Zr", "Zr", "Zr", "Zr", "Si", "Si", "Si", "Si", "Si", "Si", "V", "V", "V", "V", "V", "V", "V", "V", "V", "V", "V", "V", "Si", "Si", "Si", "Si", "Si", "Si", "Zr", "Zr", "Zr", "Zr", "Zr", "Zr", "Zr", "Zr", "Zr", "Zr", "Zr", "Zr", "Si", "Si", "Si", "Si", "Si", "Si", "V", "V", "V", "V", "V", "V", "V", "V", "V", "V", "V", "V"], "cartesian_positions_angstrom": [[-9.973, 2.365, -17.321], [-7.401, 5.03, -17.264], [-12.545, 5.07, -17.277], [-15.104, 2.295, -17.261], [-2.262, 4.994, -17.258], [-4.831, 2.248, -17.248], [-7.41, 2.308, -16.573], [-12.526, 2.343, -16.552], [-2.261, 2.268, -16.542], [-9.985, 5.09, -16.499], [-15.11, 4.999, -16.526], [-4.831, 4.955, -16.514], [-9.944, 2.471, -14.526], [-2.245, 4.967, -14.43], [-15.106, 2.295, -14.289], [-4.774, 2.242, -14.285], [-12.625, 5.08, -14.38], [-7.324, 4.96, -14.229], [-7.364, 2.209, -14.048], [-12.503, 2.313, -13.975], [-2.23, 2.167, -13.902], [-15.136, 5.059, -13.831], [-4.761, 4.98, -13.805], [-9.994, 5.406, -13.615], [-9.414, 3.698, -12.027], [-15.189, 3.774, -11.744], [-11.522, 1.817, -11.679], [-2.177, 2.92, -11.556], [-7.58, 1.754, -11.605], [-4.811, 3.579, -11.582], [-11.666, 4.596, -11.7], [-7.255, 4.442, -11.434], [-1.992, 1.238, -9.82], [-13.438, 1.509, -9.759], [-15.323, 5.408, -9.856], [-3.999, 5.304, -9.797], [-5.784, 1.472, -9.604], [-9.593, 1.404, -9.639], [-11.614, 5.498, -9.415], [-7.618, 5.474, -9.304], [-1.939, 2.657, -7.854], [-13.548, 2.73, -7.755], [-9.636, 2.724, -7.691], [-5.717, 2.732, -7.65], [-0.031, 4.112, -7.81], [-3.829, 4.097, -7.736], [-11.575, 4.047, -7.641], [-7.695, 4.027, -7.555], [-11.588, 0.022, -5.755], [-13.518, 1.367, -5.807], [-7.7, 0.036, -5.722], [-9.646, 1.359, -5.772], [-3.808, -0.013, -5.799], [-5.751, 1.345, -5.756], [-0.026, -0.032, -5.828], [-1.914, 1.385, -5.825], [-9.634, 2.725, -3.854], [-11.561, 4.088, -3.854], [-5.781, 2.725, -3.854], [-7.708, 4.088, -3.854], [-1.927, 2.725, -3.854], [-3.854, 4.088, -3.854], [-13.488, 2.725, -3.854], [0.0, 4.088, -3.854], [-7.708, 0.0, -1.927], [-9.634, 1.362, -1.927], [-3.854, 0.0, -1.927], [-5.781, 1.362, -1.927], [0.0, 0.0, -1.927], [-1.927, 1.362, -1.927], [-11.561, 0.0, -1.927], [-13.488, 1.362, -1.927], [-5.781, 2.725, 0.0], [-7.708, 4.088, 0.0], [-1.927, 2.725, 0.0], [-3.854, 4.088, 0.0], [-13.488, 2.725, 0.0], [0.0, 4.088, 0.0], [-9.634, 2.725, 0.0], [-11.561, 4.088, 0.0], [-3.854, 0.0, 1.927], [-5.781, 1.362, 1.927], [0.0, 0.0, 1.927], [-1.927, 1.362, 1.927], [-11.561, 0.0, 1.927], [-13.488, 1.362, 1.927], [-7.708, 0.0, 1.927], [-9.634, 1.362, 1.927], [-1.927, 2.725, 3.854], [-3.854, 4.088, 3.854], [-13.488, 2.725, 3.854], [0.0, 4.088, 3.854], [-9.634, 2.725, 3.854], [-11.561, 4.088, 3.854], [-5.781, 2.725, 3.854], [-7.708, 4.088, 3.854], [0.037, 0.004, 5.74], [-1.923, 1.305, 5.726], [-11.604, -0.009, 5.785], [-13.5, 1.372, 5.754], [-7.725, 0.008, 5.792], [-9.66, 1.349, 5.775], [-3.874, -0.007, 5.809], [-5.787, 1.395, 5.824], [-11.701, 4.006, 7.667], [-15.368, 4.196, 7.688], [-7.779, 4.085, 7.747], [-1.8, 2.743, 7.507], [-3.745, 4.129, 7.788], [-9.759, 2.728, 7.687], [-5.739, 2.804, 7.759], [-13.613, 2.606, 7.757], [-7.953, 5.87, 9.275], [-11.754, 5.255, 9.643], [-5.912, 1.49, 9.658], [-10.035, 1.437, 9.624], [-13.995, 1.129, 9.761], [-1.556, 4.475, 9.8], [-1.3, 1.732, 9.719], [-4.253, 5.354, 9.988], [-3.052, 2.071, 11.448], [-10.692, 4.662, 11.899], [-13.259, 2.126, 11.879], [-5.69, 4.61, 11.963], [-8.171, 1.908, 12.111], [-0.521, 4.716, 12.058], [-13.28, 4.826, 12.302], [-10.666, 1.969, 12.373], [-0.383, 2.033, 12.314], [-5.715, 1.939, 12.414], [-8.192, 4.63, 12.584], [-3.134, 4.716, 12.532], [-3.035, 1.969, 14.469], [-13.326, 1.985, 14.557], [-10.76, 4.676, 14.589], [-5.604, 4.661, 14.626], [-0.479, 4.74, 14.596], [-8.173, 1.943, 14.714], [-13.32, 4.722, 15.284], [-10.768, 1.957, 15.322], [-0.483, 2.015, 15.291], [-8.188, 4.67, 15.378], [-5.583, 1.944, 15.344], [-3.038, 4.703, 15.34], [-14.599, 0.663, 17.051], [-12.05, 3.344, 17.071], [-4.316, 0.605, 17.101], [-1.757, 3.349, 17.079], [-9.488, 0.588, 17.106], [-6.883, 3.301, 17.115], [-14.605, 3.374, 17.059], [-12.046, 0.608, 17.083], [-4.316, 3.322, 17.088], [-1.759, 0.654, 17.069], [-9.491, 3.308, 17.106], [-6.887, 0.587, 17.115], [-0.472, 4.738, 18.809], [-13.324, 1.994, 18.821], [-5.609, 4.683, 18.846], [-3.041, 1.988, 18.837], [-10.762, 4.682, 18.839], [-8.189, 1.948, 18.846], [-13.327, 4.716, 19.661], [-10.758, 1.957, 19.673], [-3.038, 4.716, 19.657], [-0.476, 2.012, 19.649], [-8.186, 4.676, 19.678], [-5.614, 1.963, 19.671], [-0.477, 4.742, 21.688], [-13.323, 1.984, 21.691], [-5.618, 4.694, 21.701], [-3.045, 2.0, 21.695], [-10.756, 4.673, 21.7], [-8.187, 1.946, 21.703], [-13.324, 4.706, 22.527], [-10.754, 1.941, 22.535], [-3.047, 4.73, 22.523], [-0.475, 2.023, 22.513], [-8.188, 4.669, 22.542], [-5.619, 1.973, 22.531], [-14.604, 0.658, 24.258], [-12.039, 3.308, 24.268], [-4.338, 0.626, 24.278], [-1.766, 3.389, 24.267], [-9.475, 0.564, 24.293], [-6.901, 3.32, 24.291], [-14.602, 3.363, 24.277], [-12.034, 0.582, 24.286], [-4.334, 3.352, 24.268], [-1.769, 0.684, 24.254], [-9.475, 3.289, 24.289], [-6.896, 0.593, 24.279]]}}, {"contact_face": "(001)", "contact_strains_percent": [4.8, -1.2], "area_angstrom2": 84.0, "formula": "Ga49P52Si24V24Zr36", "electron_barrier_eV": 1.11, "hole_barrier_eV": 1.13, "interface_energy_J_per_m2": -0.04, "rough_electron_barriers_at_the_semiconductors_upper_and_lower_faces_from_the_field_in_its_middle_eV": [1.2, 1.01], "depth_of_the_deepest_atom_whose_bonding_differs_from_the_bulks_angstrom": 3.9, "k_mesh": [4, 4, 1], "largest_force_eV_per_angstrom": 0.093, "relaxation_settled": true, "thickest_mixed_layer_angstrom": 0.0, "contact_atoms": 84, "contact_atoms_over_3.6_angstrom_from_the_semiconductors": 60, "structure_from_the_learned_potential": {"lattice_angstrom": [[7.707, 0.0, 0.0], [0.0, 10.9, 0.0], [-1.64, 4.569, 41.146]], "species": ["Si", "Si", "Si", "Si", "Si", "Si", "Zr", "Zr", "Zr", "Zr", "Zr", "Zr", "Zr", "Zr", "Zr", "Zr", "Zr", "Zr", "P", "P", "P", "Ga", "Ga", "Ga", "P", "P", "Ga", "Ga", "P", "P", "Ga", "Ga", "Ga", "Ga", "Ga", "Ga", "P", "P", "P", "P", "Ga", "P", "Ga", "P", "Ga", "P", "Ga", "P", "Ga", "P", "Ga", "P", "Ga", "P", "Ga", "P", "Ga", "P", "Ga", "P", "Ga", "P", "Ga", "P", "Ga", "P", "Ga", "P", "Ga", "P", "Ga", "P", "Ga", "P", "Ga", "P", "Ga", "P", "Ga", "P", "Ga", "P", "Ga", "P", "Ga", "P", "Ga", "P", "Ga", "P", "Ga", "P", "Ga", "P", "Ga", "P", "P", "P", "P", "P", "Ga", "Ga", "Ga", "Ga", "Ga", "Ga", "Ga", "P", "Ga", "P", "P", "P", "Ga", "Ga", "P", "P", "P", "P", "P", "Zr", "Zr", "Zr", "Zr", "Zr", "Zr", "Zr", "Zr", "Zr", "Zr", "Zr", "Zr", "Si", "Si", "Si", "Si", "Si", "Si", "V", "V", "V", "V", "V", "V", "V", "V", "V", "V", "V", "V", "Si", "Si", "Si", "Si", "Si", "Si", "Zr", "Zr", "Zr", "Zr", "Zr", "Zr", "Zr", "Zr", "Zr", "Zr", "Zr", "Zr", "Si", "Si", "Si", "Si", "Si", "Si", "V", "V", "V", "V", "V", "V", "V", "V", "V", "V", "V", "V"], "cartesian_positions_angstrom": [[5.748, 8.72, -15.077], [5.751, 1.477, -15.088], [1.898, 1.48, -15.085], [1.897, 8.721, -15.061], [5.75, 5.118, -15.039], [1.896, 5.116, -15.009], [7.678, 10.559, -14.401], [3.824, 10.571, -14.394], [7.673, 3.298, -14.374], [3.831, 3.287, -14.318], [3.822, 6.919, -14.246], [7.679, 6.923, -14.231], [5.726, 8.828, -12.275], [1.893, 8.814, -12.253], [1.83, 1.411, -12.21], [5.829, 1.416, -12.204], [5.797, 5.041, -12.163], [1.84, 5.046, -12.116], [7.711, 3.222, -11.756], [3.813, 10.509, -11.742], [7.673, 10.458, -11.729], [3.794, 3.203, -11.541], [3.818, 7.005, -11.448], [7.641, 7.001, -11.38], [1.903, 7.085, -10.048], [5.697, 7.419, -10.002], [7.15, 4.756, -9.839], [4.408, 4.938, -9.789], [1.968, 1.449, -9.517], [5.753, 1.461, -9.493], [7.71, 11.108, -9.379], [3.862, 11.033, -9.367], [1.918, 8.069, -7.828], [5.783, 8.185, -7.707], [1.964, 2.82, -7.68], [5.785, 2.748, -7.572], [0.003, 4.129, -7.677], [0.026, 9.467, -7.72], [3.898, 4.176, -7.65], [3.823, 9.442, -7.687], [0.025, -0.024, -5.78], [5.79, 6.818, -5.796], [0.008, 5.485, -5.752], [5.783, 1.312, -5.74], [3.832, -0.023, -5.771], [1.926, 6.82, -5.814], [3.857, 5.5, -5.73], [1.932, 1.385, -5.79], [1.927, 2.725, -3.854], [0.0, 9.538, -3.854], [1.927, 8.175, -3.854], [0.0, 4.088, -3.854], [5.781, 2.725, -3.854], [3.854, 9.538, -3.854], [5.781, 8.175, -3.854], [3.854, 4.088, -3.854], [3.854, 5.45, -1.927], [1.927, 1.362, -1.927], [3.854, 0.0, -1.927], [1.927, 6.812, -1.927], [0.0, 5.45, -1.927], [5.781, 1.362, -1.927], [0.0, 0.0, -1.927], [5.781, 6.812, -1.927], [5.781, 8.175, 0.0], [3.854, 4.088, 0.0], [5.781, 2.725, 0.0], [3.854, 9.538, 0.0], [1.927, 8.175, 0.0], [0.0, 4.088, 0.0], [1.927, 2.725, 0.0], [0.0, 9.538, 0.0], [0.0, 0.0, 1.927], [5.781, 6.812, 1.927], [0.0, 5.45, 1.927], [5.781, 1.362, 1.927], [3.854, 0.0, 1.927], [1.927, 6.812, 1.927], [3.854, 5.45, 1.927], [1.927, 1.362, 1.927], [1.927, 2.725, 3.854], [0.0, 9.538, 3.854], [1.927, 8.175, 3.854], [0.0, 4.088, 3.854], [5.781, 2.725, 3.854], [3.854, 9.538, 3.854], [5.781, 8.175, 3.854], [3.854, 4.088, 3.854], [3.847, 5.402, 5.799], [1.932, 1.419, 5.836], [3.831, 0.023, 5.774], [1.924, 6.745, 5.736], [-0.015, 5.419, 5.796], [5.784, 1.351, 5.74], [0.029, 0.029, 5.761], [5.758, 6.783, 5.772], [0.023, 9.461, 7.585], [3.789, 9.525, 7.662], [0.005, 4.109, 7.816], [3.874, 4.095, 7.831], [5.757, 8.222, 7.63], [5.791, 2.726, 7.624], [1.935, 8.126, 7.597], [1.929, 2.744, 7.825], [0.035, 5.769, 9.553], [3.951, 5.771, 9.558], [0.018, 10.675, 9.556], [5.707, 0.976, 9.382], [3.649, 10.792, 9.642], [5.852, 7.108, 9.65], [1.998, 7.045, 9.646], [1.711, 1.36, 9.794], [5.864, 2.978, 10.415], [0.316, 2.427, 11.797], [0.223, 9.663, 11.789], [4.077, 9.611, 11.801], [4.094, 5.984, 12.087], [0.264, 5.939, 12.086], [4.094, 2.449, 12.128], [6.024, 7.806, 12.353], [2.131, 7.815, 12.35], [5.949, 0.541, 12.422], [2.262, 0.563, 12.442], [6.02, 4.273, 12.653], [2.254, 4.261, 12.674], [0.246, 9.685, 14.536], [4.106, 9.676, 14.551], [0.271, 2.392, 14.623], [4.123, 2.402, 14.723], [0.257, 6.039, 14.699], [4.103, 6.045, 14.713], [6.039, 0.566, 15.304], [2.172, 7.884, 15.3], [6.036, 7.878, 15.303], [2.182, 0.564, 15.316], [2.182, 4.218, 15.42], [6.046, 4.216, 15.428], [4.108, 4.226, 17.155], [4.11, 0.547, 17.093], [4.105, 7.895, 17.088], [0.256, 4.215, 17.148], [0.251, 0.557, 17.081], [0.251, 7.896, 17.089], [6.038, 6.096, 17.172], [6.049, 2.348, 17.17], [6.037, 9.671, 17.138], [2.178, 6.098, 17.17], [2.17, 2.35, 17.169], [2.177, 9.669, 17.14], [4.11, 6.059, 18.899], [4.111, 2.386, 18.892], [4.111, 9.67, 18.896], [0.257, 6.055, 18.899], [0.258, 2.386, 18.902], [0.256, 9.674, 18.895], [6.038, 4.223, 19.683], [6.037, 0.581, 19.689], [6.039, 7.866, 19.691], [2.185, 4.223, 19.682], [2.185, 0.581, 19.688], [2.183, 7.867, 19.69], [4.111, 6.047, 21.755], [4.109, 2.401, 21.753], [4.111, 9.678, 21.755], [0.256, 6.046, 21.755], [0.258, 2.401, 21.754], [0.256, 9.678, 21.754], [6.036, 4.217, 22.538], [6.037, 0.587, 22.543], [6.037, 7.87, 22.549], [2.182, 4.22, 22.538], [2.181, 0.584, 22.545], [2.181, 7.869, 22.543], [4.106, 4.212, 24.263], [4.106, 0.577, 24.284], [4.1, 7.888, 24.277], [0.254, 4.211, 24.266], [0.254, 0.573, 24.293], [0.259, 7.892, 24.283], [6.037, 6.047, 24.307], [6.039, 2.382, 24.327], [6.041, 9.696, 24.348], [2.181, 6.055, 24.312], [2.176, 2.384, 24.325], [2.175, 9.686, 24.354]]}, "structure_relaxed_in_r2scan": {"lattice_angstrom": [[7.707, 0.0, 0.0], [0.0, 10.9, 0.0], [-1.636, 4.586, 41.162]], "species": ["Si", "Si", "Si", "Si", "Si", "Si", "Zr", "Zr", "Zr", "Zr", "Zr", "Zr", "Zr", "Zr", "Zr", "Zr", "Zr", "Zr", "P", "P", "P", "Ga", "Ga", "Ga", "P", "P", "Ga", "Ga", "P", "P", "Ga", "Ga", "Ga", "Ga", "Ga", "Ga", "P", "P", "P", "P", "Ga", "P", "Ga", "P", "Ga", "P", "Ga", "P", "Ga", "P", "Ga", "P", "Ga", "P", "Ga", "P", "Ga", "P", "Ga", "P", "Ga", "P", "Ga", "P", "Ga", "P", "Ga", "P", "Ga", "P", "Ga", "P", "Ga", "P", "Ga", "P", "Ga", "P", "Ga", "P", "Ga", "P", "Ga", "P", "Ga", "P", "Ga", "P", "Ga", "P", "Ga", "P", "Ga", "P", "Ga", "P", "P", "P", "P", "P", "Ga", "Ga", "Ga", "Ga", "Ga", "Ga", "Ga", "P", "Ga", "P", "P", "P", "Ga", "Ga", "P", "P", "P", "P", "P", "Zr", "Zr", "Zr", "Zr", "Zr", "Zr", "Zr", "Zr", "Zr", "Zr", "Zr", "Zr", "Si", "Si", "Si", "Si", "Si", "Si", "V", "V", "V", "V", "V", "V", "V", "V", "V", "V", "V", "V", "Si", "Si", "Si", "Si", "Si", "Si", "Zr", "Zr", "Zr", "Zr", "Zr", "Zr", "Zr", "Zr", "Zr", "Zr", "Zr", "Zr", "Si", "Si", "Si", "Si", "Si", "Si", "V", "V", "V", "V", "V", "V", "V", "V", "V", "V", "V", "V"], "cartesian_positions_angstrom": [[5.744, 8.706, -15.105], [5.754, 1.462, -15.109], [1.887, 1.459, -15.11], [1.893, 8.708, -15.096], [5.752, 5.096, -15.073], [1.895, 5.105, -15.05], [7.67, 10.529, -14.409], [3.821, 10.539, -14.409], [7.68, 3.302, -14.363], [3.824, 3.264, -14.334], [3.815, 6.904, -14.238], [7.677, 6.919, -14.242], [5.716, 8.829, -12.315], [1.891, 8.814, -12.289], [1.824, 1.395, -12.225], [5.821, 1.394, -12.224], [5.795, 5.008, -12.221], [1.808, 5.016, -12.165], [7.696, 3.178, -11.731], [3.808, 10.492, -11.722], [7.669, 10.43, -11.697], [3.766, 3.209, -11.549], [3.81, 6.94, -11.406], [7.639, 6.972, -11.352], [1.898, 7.229, -10.035], [5.699, 7.485, -10.003], [7.194, 4.748, -9.897], [4.493, 4.86, -9.797], [1.966, 1.447, -9.523], [5.739, 1.467, -9.497], [7.701, 11.109, -9.392], [3.859, 11.031, -9.37], [1.911, 8.119, -7.796], [5.779, 8.194, -7.706], [1.958, 2.819, -7.698], [5.787, 2.75, -7.579], [0.001, 4.122, -7.704], [0.009, 9.49, -7.693], [3.898, 4.163, -7.659], [3.827, 9.464, -7.666], [0.025, -0.013, -5.78], [5.789, 6.821, -5.792], [0.004, 5.483, -5.776], [5.785, 1.322, -5.738], [3.833, -0.008, -5.774], [1.924, 6.823, -5.808], [3.858, 5.5, -5.747], [1.931, 1.392, -5.793], [1.927, 2.725, -3.854], [0.0, 9.538, -3.854], [1.927, 8.175, -3.854], [0.0, 4.088, -3.854], [5.781, 2.725, -3.854], [3.854, 9.538, -3.854], [5.781, 8.175, -3.854], [3.854, 4.088, -3.854], [3.854, 5.45, -1.927], [1.927, 1.362, -1.927], [3.854, 0.0, -1.927], [1.927, 6.812, -1.927], [0.0, 5.45, -1.927], [5.781, 1.362, -1.927], [0.0, 0.0, -1.927], [5.781, 6.812, -1.927], [5.781, 8.175, 0.0], [3.854, 4.088, 0.0], [5.781, 2.725, 0.0], [3.854, 9.538, 0.0], [1.927, 8.175, 0.0], [0.0, 4.088, 0.0], [1.927, 2.725, 0.0], [0.0, 9.538, 0.0], [0.0, 0.0, 1.927], [5.781, 6.812, 1.927], [0.0, 5.45, 1.927], [5.781, 1.362, 1.927], [3.854, 0.0, 1.927], [1.927, 6.812, 1.927], [3.854, 5.45, 1.927], [1.927, 1.362, 1.927], [1.927, 2.725, 3.854], [0.0, 9.538, 3.854], [1.927, 8.175, 3.854], [0.0, 4.088, 3.854], [5.781, 2.725, 3.854], [3.854, 9.538, 3.854], [5.781, 8.175, 3.854], [3.854, 4.088, 3.854], [3.851, 5.406, 5.811], [1.936, 1.426, 5.825], [3.831, 0.036, 5.777], [1.929, 6.754, 5.734], [-0.012, 5.427, 5.805], [5.787, 1.355, 5.727], [0.034, 0.041, 5.759], [5.759, 6.798, 5.774], [0.029, 9.48, 7.57], [3.778, 9.562, 7.67], [0.006, 4.104, 7.802], [3.887, 4.093, 7.826], [5.755, 8.254, 7.633], [5.797, 2.701, 7.633], [1.94, 8.14, 7.601], [1.936, 2.752, 7.819], [0.039, 5.781, 9.536], [3.986, 5.786, 9.547], [0.025, 10.667, 9.565], [5.721, 0.99, 9.374], [3.678, 10.8, 9.707], [5.872, 7.136, 9.627], [2.012, 7.037, 9.62], [1.689, 1.377, 9.802], [5.843, 3.026, 10.428], [0.328, 2.436, 11.745], [0.222, 9.654, 11.778], [4.08, 9.595, 11.812], [4.092, 5.982, 12.06], [0.263, 5.93, 12.059], [4.082, 2.438, 12.124], [6.033, 7.806, 12.371], [2.119, 7.805, 12.372], [5.947, 0.554, 12.462], [2.263, 0.546, 12.5], [6.015, 4.271, 12.687], [2.253, 4.26, 12.716], [0.243, 9.671, 14.54], [4.107, 9.67, 14.564], [0.296, 2.388, 14.611], [4.113, 2.395, 14.731], [0.257, 6.016, 14.696], [4.097, 6.024, 14.708], [6.047, 0.564, 15.339], [2.174, 7.873, 15.34], [6.034, 7.866, 15.334], [2.18, 0.553, 15.357], [2.183, 4.214, 15.46], [6.046, 4.201, 15.452], [4.113, 4.226, 17.16], [4.113, 0.542, 17.102], [4.112, 7.878, 17.108], [0.253, 4.216, 17.15], [0.251, 0.552, 17.097], [0.252, 7.881, 17.098], [6.034, 6.076, 17.18], [6.045, 2.353, 17.179], [6.039, 9.664, 17.148], [2.183, 6.085, 17.182], [2.167, 2.356, 17.181], [2.181, 9.653, 17.156], [4.11, 6.053, 18.9], [4.111, 2.383, 18.886], [4.11, 9.666, 18.889], [0.254, 6.051, 18.893], [0.256, 2.384, 18.895], [0.256, 9.666, 18.886], [6.036, 4.217, 19.704], [6.037, 0.575, 19.71], [6.037, 7.859, 19.714], [2.184, 4.217, 19.705], [2.184, 0.576, 19.71], [2.183, 7.857, 19.716], [4.11, 6.042, 21.752], [4.11, 2.4, 21.747], [4.108, 9.668, 21.751], [0.254, 6.042, 21.751], [0.257, 2.4, 21.748], [0.256, 9.669, 21.749], [6.037, 4.222, 22.559], [6.037, 0.58, 22.564], [6.037, 7.86, 22.567], [2.183, 4.222, 22.57], [2.183, 0.578, 22.573], [2.18, 7.858, 22.572], [4.116, 4.206, 24.276], [4.113, 0.584, 24.299], [4.109, 7.875, 24.285], [0.252, 4.199, 24.275], [0.253, 0.585, 24.301], [0.254, 7.886, 24.295], [6.036, 6.048, 24.325], [6.042, 2.384, 24.33], [6.041, 9.675, 24.349], [2.183, 6.051, 24.341], [2.178, 2.388, 24.335], [2.184, 9.673, 24.365]]}}], "notes_on_the_results": {"notes": ["in cell 1 the two interfaces together are rich in the semiconductor's anions, as the search could choose among a face's endings and add atoms; a real contact with fewer to draw on could have another barrier", "in 1 of its 2 cells the two crystals have mixed, so the interface isn't abrupt: the barrier there is that of the mixed layer found, and not of the contact's own crystal and face, and the interface energy includes the heat of that reaction, as far as this thin cell and short search let it go", "the search could add or remove atoms at the chemical potentials given, as if from a reservoir, and the interface energy includes what that gained; had the two crystals been their only source, with pure elements left over, the same cells would give 2.14 J/m², or less if those elements reacted in turn"]}, "run_times": ["structure search with the learned potential PET-MAD, 4 runs (164 to 192 atoms): 833 to 1,379 s each on 16 vCPUs (AMD EPYC, Intel Xeon).", "r²SCAN relaxation in our DFT code, 2 runs (185 to 192 atoms): 259 to 1,112 s each on 16 vCPUs (AMD EPYC).", "r²SCAN single point in our DFT code (192 atoms): 499 s on 60 vCPUs (Intel Xeon).", "r²SCAN single point in our DFT code (185 atoms): 207 s on 60 vCPUs (AMD EPYC)."]}